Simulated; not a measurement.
{"formula": "Ba2CaMgAl2F14", "space_group": "C2/c", "property": "effective masses", "method": {"name": "r²SCAN without spin–orbit coupling or phonons, as the bare bands' conductivity masses, averaged over each edge's carriers at 300 K", "program": "The DFT code and BoltzTraP2 26.3.1", "known_error": "We have no test on bands as narrow as its holes', whose masses depend strongly on the functional, and whose real carriers often hop as small polarons, while in our tests the electrons' masses of 12 semiconductors were 8% off HSE06's."}, "notes": ["A carrier's mass is the harmonic mean over directions.", "The distance to the next band is the least at one k-point, among the states within 0.1 eV of the edge.", "Values are capped at 50 mₑ. A heavier mass is only rough, and the interpolation's noise can make it far too light.", "The remaining notes are on the crystal's structure and ground state.", "The gap of a halide in r²SCAN is typically 25 to 35% too narrow, by our tests."], "values": {"electron_mass_mₑ": 0.53, "electron_masses_by_direction_mₑ": {"at 2° from the normal to the ab plane": 0.49, "along b": 0.53, "at 2° from a": 0.56}, "electron_density_of_states_mass_mₑ": 0.52, "effective_density_of_conduction_states_at_300_K_per_cm3": 9.5e+18, "conduction_bottom_at": "Γ", "distance_to_the_next_conduction_band_eV": 0.63, "hole_mass_mₑ": 11, "hole_masses_by_direction_mₑ": {"along b": 5.5, "along a": 10, "normal to the ab plane": "over 50"}, "hole_density_of_states_mass_mₑ": 11, "effective_density_of_valence_states_at_300_K_per_cm3": 9.6e+20, "valence_top_at": "Γ", "distance_to_the_next_valence_band_eV": 0.0}, "structure": {"cell": {"a": 13.57, "b": 5.198, "c": 14.58, "beta": 92.08}, "sites": [["Ba", "8f", 0.192, 0.4618, 0.1179], ["Ca", "4e", 0, 0.938, 0.25], ["Mg", "4a", 0, 0, 0], ["Al", "8f", 0.116, 0.4949, 0.3785], ["F", "8f", 0.0072, 0.4403, 0.6592], ["F", "8f", 0.0663, 0.0522, 0.1192], ["F", "8f", 0.0783, 0.3124, 0.4765], ["F", "8f", 0.1124, 0.2114, 0.9492], ["F", "8f", 0.1271, 0.218, 0.3063], ["F", "8f", 0.1587, 0.3017, 0.7847], ["F", "8f", 0.2406, 0.459, 0.422]], "relaxed_in": "r²SCAN", "starting_structure": "a measured one from the Crystallography Open Database"}, "ground_state": {"method": "r²SCAN", "program": "dft", "energy_above_hull_meV_per_atom": 0, "magnetic_order": "none"}, "notes_on_the_results": {"notes": ["Holes, whose edge lies at Γ: 5.54 mₑ along b, 10.4 along a and 320 normal to the ab plane, with a harmonic mean of 10.7. Their density-of-states mass, with all bands and valleys, is 11.3 mₑ. Two bands meet at the edge."]}, "run_times": {"this_property": ["r²SCAN single point with band energies, 6 runs (40 atoms, 24 k-points): from 11 s (bands at 33 k-points) to 88 s (bands at 320 k-points) on 16 vCPUs (AMD EPYC), summing to 4.5 min.", "BoltzTraP2, band interpolation and Boltzmann transport (40 atoms, 13 bands, 331 irreducible k-points): 12 s on 4 vCPUs (AMD EPYC).", "Together these used 73 vCPU-minutes."]}}